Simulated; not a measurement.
{"formula": "Nb2SeS3", "space_group": "P3m1", "property": "optical response and colour of a metal", "method": {"name": "r²SCAN+rVV10", "program": "dft", "known_error": "In our tests on 21 metals, its reflectance near 633 nm missed the measured one by 4 percentage points in the median, but by 19 to 28 in copper, TiN and AuAl₂, and in an earlier test by 38 in VN."}, "notes": ["The spectrum is that of independent particles, without local fields or spin–orbit coupling. The free electrons' damping isn't calculated, but taken as 0.1 eV. The transitions between bands are smeared by 0.1 eV, and their lifetimes, which would smooth peaks and dips, are left out.", "A reflectance is a flat surface's at normal incidence, and the colour is that of its mirror reflection in daylight. They and ε are means over polarisations. The film is free-standing and has that mean ε, and the sunlight is AM1.5G. The sphere is far smaller than the wavelength, and a value for a range is a mean over photon energy. The dip is the lowest clear local minimum from 390 to 750 nm, and its place is only rough.", "These are the figures of the magnetic order that is given, and can change much with that order. The plasma energy and colour can be far off if the moments are false. Local fields would change ε most for light polarised perpendicular to its layers.", "The lowest plasmon is taken as the first energy at which ε₁ rises through zero with an ε₂ under 2, or under 5 if that zero is sharp. The strongest peak of energy loss can lie far higher.", "The remaining notes are on the crystal's structure and ground state.", "r²SCAN+rVV10 can give a metal moments that are too large, or that the real one lacks, and can choose the wrong order."], "caution": "The crystal's structure or ground state is in some doubt; see the notes after the results.", "structure": {"cell": {"a": 3.377, "c": 12.295}, "sites": [["Nb", "1a", 0, 0, 0], ["Nb", "1a", 0, 0, 0.4853], ["Se", "1b", "1/3", "2/3", 0.6258], ["S", "1b", "1/3", "2/3", 0.3621], ["S", "1c", "2/3", "1/3", 0.1257], ["S", "1c", "2/3", "1/3", 0.8741]], "relaxed_in": "r²SCAN+rVV10", "starting_structure": "a calculated one from the Open Quantum Materials Database"}, "values": {"unscreened_plasma_energy_of_free_electrons_eV": 1.72, "least_unscreened_plasma_energy_over_polarisations_eV": 1.25, "polarisation_of_plasmon_and_onset": "across c", "lowest_plasmon_eV": 0.54, "interband_onset_eV": null, "width_of_clear_window_above_plasmon_eV": 0.51, "reflectance_percent": {"450 nm": 37, "550 nm": 31, "633 nm": 31, "650 nm": 31}, "permittivity_at_633_nm": {"ε1": 10, "ε2": 6.1}, "dip_in_reflectance": {"wavelength_nm": 580, "reflectance_percent": 31}, "interband_ε2": {"0.5 eV": 1.7, "0.75 eV": 0.79, "1 eV": 2.6, "1.25 eV": 5.5, "1.5 eV": 4.9, "2 eV": 5.9, "3 eV": 12, "5 eV": 11}, "colour_CIELAB": {"L*": 63, "a*": 1, "b*": -7, "C*": 7}, "sunlight_absorbed_by_an_opaque_piece_percent": 68, "daylight_through_a_10_nm_film_percent": 50, "width_of_hyperbolic_range_eV": 0.0, "absorption_of_a_small_sphere_in_water_um2_per_um3": {"400 to 700 nm": 6.2, "700 to 1350 nm": 3.3}, "mean_interband_ε2_from_800_to_2500_nm": 3.2}, "ground_state": {"method": "r²SCAN+rVV10", "program": "dft", "energy_above_hull_meV_per_atom": 11, "magnetic_order": "ferromagnetic", "kind_of_order_is_decided_in_this_method": false}, "notes_on_the_results": {"notes": ["The free electrons' plasma energy is 1.72 eV (1.9 across c and 1.2 along c). The plasmon is given for light polarised across c, where the crystal conducts best. With the transitions between bands, the lowest plasmon lies at 0.54 eV, where that polarisation's ε₁ rises through zero and ε₂, with the free electrons' part, is 2.4. With such a loss a zero counts only if its width is under a fifth of its energy, and this one's width is 0.09 eV, which depends on the assumed damping. By axis, the lowest plasmons are: 0.54 eV across c and none under 8 eV (a zero at 0.37 eV is too damped) along c.", "Up to 8 eV, the mean ε₂ of the transitions between bands has local peaks of 12 at 3.0 eV, 13 at 4.2 eV and 12 at 5.4 eV. For light polarised across c, the ε₂ of the transitions between bands is already over 1 at 0.3 eV, the lowest energy that is looked at, so no onset is given. But it falls under 1 higher up. Counting only energies below 5 eV, it stays there longest from 0.42 eV, and that stretch ends at 1.04 eV. It stays under 1 from the plasmon up to 1.04 eV, which is a clear window of 0.51 eV.", "At 633 nm, by axis, ε is 12 + 8.4i across c and 7.0 + 1.4i along c. Depending on the polarisation, it reflects 36% across c and 21% along c, a contrast of 15 points.", "Between 0.5 and 5 eV, a small sphere of it in water absorbs with its most prominent peak at 3.28 eV, where its cross-section for each volume is 18 μm² per μm³ and ε is 3.9 + 8.8i for the polarisation that absorbs most. By 5 eV that cross-section has risen further, to 31. The sphere's plasmon needs ε₁ near −3.5 and a small ε₂.", "From 5.38 eV to 6.16 eV, ε₁ is negative for one polarisation and positive for another, and that is the widest of several such stretches. But to count as hyperbolic it has to be larger in size than ε₂ in both, and no such range is 0.05 eV wide. Within that stretch it comes nearest at 5.72 eV, where ε is −1.6 + 9.2i across c and 3.7 + 14i along c.", "The remaining notes are on the crystal's structure and ground state.", "The magnetic order is undecided, since the lowest states are too close to rank with confidence."]}, "run_times": {"this_property": ["r²SCAN+rVV10 single point with independent-particle optics (6 atoms, 1,024 k-points, 77 bands, k·p interpolation between the k-points, spin-polarised): 42 s on 16 vCPUs (AMD EPYC)."]}}